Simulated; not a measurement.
{"formula": "Cs3Nb2S11", "space_group": "P2_1/c", "property": "effective masses", "method": {"name": "r²SCAN+rVV10 without spin–orbit coupling or phonons, as the bare bands' conductivity masses, averaged over each edge's carriers at 300 K", "program": "The DFT code and BoltzTraP2 26.3.1"}, "notes": ["A carrier's mass is the harmonic mean over directions.", "The distance to the next band is the least at one k-point, among the states within 0.1 eV of the edge.", "A density-of-states mass gives the effective density of states at 300 K, and can lie under the conductivity mass where a band isn't parabolic.", "Values are capped at 50 mₑ. A heavier mass is only rough, and the interpolation's noise can make it far too light.", "Coordinates of k are in the reciprocal axes of the conventional cell.", "The remaining notes are on the crystal's structure and ground state.", "The gap in r²SCAN+rVV10 is typically 20 to 30% too narrow, by our tests."], "caution": "Some of these results are doubtful; see the notes after them.", "structure": {"cell": {"a": 12.045, "b": 8.146, "c": 19.541, "beta": 103.75}, "sites": [["Cs", "4e", 0.0088, 0.1797, 0.3383], ["Cs", "4e", 0.2283, 0.1836, 0.1204], ["Cs", "4e", 0.4587, 0.1507, 0.3563], ["Nb", "4e", 0.1965, 0.7266, 0.9963], ["Nb", "4e", 0.289, 0.6369, 0.3422], ["S", "4e", 0.0018, 0.123, 0.5143], ["S", "4e", 0.0824, 0.5207, 0.4565], ["S", "4e", 0.1082, 0.7262, 0.8432], ["S", "4e", 0.2062, 0.6116, 0.7827], ["S", "4e", 0.2284, 0.0729, 0.7702], ["S", "4e", 0.2549, 0.0518, 0.4719], ["S", "4e", 0.2541, 0.745, 0.6122], ["S", "4e", 0.2535, 0.5027, 0.454], ["S", "4e", 0.3693, 0.634, 0.9624], ["S", "4e", 0.4742, 0.7101, 0.3187], ["S", "4e", 0.4837, 0.5673, 0.4081]], "relaxed_in": "r²SCAN+rVV10", "starting_structure": "a measured one from the Crystallography Open Database"}, "values": {"electron_mass_mₑ": 6.5, "electron_masses_by_direction_mₑ": {"at 3° from a": 3.6, "along b": 8.4, "at 3° from the normal to the ab plane": 15}, "electron_density_of_states_mass_mₑ": 7.2, "effective_density_of_conduction_states_at_300_K_per_cm3": 4.9e+20, "conduction_bottom_at": "near k = (0.33, 0.12, −0.5)", "distance_to_the_next_conduction_band_eV": 0.0, "hole_mass_mₑ": 7.3, "hole_masses_by_direction_mₑ": {"along b": 3.7, "at 2° from c": 8.0, "at 2° from the normal to the bc plane": "over 50"}, "hole_density_of_states_mass_mₑ": 4.8, "effective_density_of_valence_states_at_300_K_per_cm3": 2.7e+20, "valence_top_at": "Γ", "distance_to_the_next_valence_band_eV": 0.0}, "ground_state": {"method": "r²SCAN+rVV10", "program": "dft", "energy_above_hull_meV_per_atom": 0, "magnetic_order": "none"}, "notes_on_the_results": {"notes": ["Holes, whose edge lies at Γ: 3.66 mₑ along b, 7.99 at 2° from c and 71 at 2° from the normal to the bc plane, with a harmonic mean of 7.27. Their density-of-states mass, with all bands and valleys, is 4.83 mₑ. At the edge's own wavevector, the next band lies 0.06 eV lower. Among the states within 0.1 eV of the edge, that vertical distance falls to zero.", "A check of the slopes at some points suggests that the interpolation makes the electrons about 9% too heavy."], "on_the_method": {"known_error": "We have no test on bands as narrow as its electrons' and holes', whose masses depend strongly on the functional, and whose real carriers often hop as small polarons."}}, "run_times": {"this_property": ["r²SCAN+rVV10 single point with band energies, 7 runs (64 atoms, 9 k-points): from 20 s (bands at 1 k-point) to 7.5 min (bands at 257 k-points) on 16 vCPUs (Intel Xeon), summing to 28 min.", "BoltzTraP2, band interpolation and Boltzmann transport (64 atoms, 25 bands, 384 irreducible k-points): 7 s on 4 vCPUs (Intel Xeon).", "Together these used 7.5 vCPU-hours."]}}